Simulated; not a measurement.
{"material": "amorphous Ge₃₁Si₉Te₄₃S₁₇", "nominal_atomic_percent": {"Ge": 31.0, "S": 17.0, "Si": 9.0, "Te": 43.0}, "how_its_cells_were_made": "A learned potential (a NEP) cooled 6 melts of about 100 atoms (starting temperature 1200 K) at 0.7 K/ps, under 0.3 GPa, and another, PET-MAD, annealed them. VASP, in r²SCAN+rVV10 without spin, then relaxed each glass's atoms and volume at 0 K. The melts were cooled under a load, which was chosen to bring six trial glasses near their measured densities. So fast a quench leaves more disorder than a real glass has, and the composition may really crystallise or unmix.", "cells": 6, "density": {"method": "The volume that VASP's r²SCAN+rVV10 gave after the learned potential's quench.", "known_error": "It was about 4% under the measured density in 32 chalcogenide glasses and films.", "g_per_cm3": 4.57}, "thermal_conductivity": {"method": "Calculated by the harmonic theory of Allen and Feldman, in r²SCAN+rVV10 without spin, by our plane-wave PAW DFT code. That relaxed each cell's atoms again at its volume, to 0.003 eV/Å, and found its force constants by perturbation theory, at 300 eV and Γ. They were interpolated to 4×4×4 wavevectors, with the long-ranged forces of the Born charges. Those forces are left out in cells 1, 3, 5 and 6, where the filled and empty levels at that k-point, which may be a defect's, lie within 0.5 eV, and the levels there are smeared by 0.05 eV. A mode's diffusivity sums its couplings to the others by the heat flux, and we gave that sum's delta function a Gaussian's standard deviation of 0.41 meV, which is four spacings of the lower half of the modes. The modes have Bose–Einstein statistics, and the structure is frozen at every temperature. Anharmonicity, the long free paths of sound waves, any electrons' heat and a film's interfaces are left out.", "known_error": "It usually reads low, and it failed its check on changes. For about 35 chalcogenide glasses and films at room temperature, it gave a median of about 0.75 of the measured value, and 0.6 to 1.15 for eight in ten. Most bulk selenides read about 0.7, as did Ge₂Sb₂Te₅, the best-measured film, while one laboratory's films and two Te-rich glasses mostly read high. It followed the changes among bulk Ge–Ga–Se glasses, but among like tellurides it did worse than assuming none. Other temperatures are unchecked, and many such glasses soften or crystallise below 600 K.", "numerical_tests": "In tests on about ten chalcogenide cells, another k-point moved the value at 300 K by up to 4%, and the recommended 500 eV by about 1% at most. Leaving out the Born charges' forces lowered it by 2 to 6%. VASP's force constants, with our own sum, gave 7% more in one cell. Twice the atoms moved GeSe₂'s by −1 ± 3%.", "at_300_k_w_per_m_k": 0.139, "its_standard_error_over_the_cells": 0.002, "by_cell_at_300_k_w_per_m_k": {"1": 0.14, "2": 0.133, "3": 0.133, "4": 0.14, "5": 0.143, "6": 0.148}, "thermal_diffusivity_at_300_k_mm2_per_s": 0.112, "by_temperature_w_per_m_k": {"100 K": 0.128, "150 K": 0.135, "200 K": 0.137, "250 K": 0.139, "300 K": 0.139, "400 K": 0.14, "500 K": 0.141, "600 K": 0.141}}, "minimum_thermal_conductivity": {"method": "Cahill and Pohl's formula, for comparison, with the speeds of sound from Voigt's averages of VASP's r²SCAN+rVV10 elastic constants. For those a learned potential proposed how the ions follow a strain.", "known_error": "It reads high. For about 35 chalcogenides, the value at 300 K was a median 1.3 times the measured one, and 1.1 to 2.1 for eight in ten. Such cells' Young's moduli average about 14% under the measured ones, so the speeds are probably a little low.", "longitudinal_and_transverse_speeds_km_per_s": [2.5, 1.39], "at_300_k_w_per_m_k": 0.29, "at_high_temperature_w_per_m_k": 0.3}, "thermodynamics": {"method": "Our harmonic sums over the same r²SCAN+rVV10 modes of our DFT code, at constant volume.", "known_error": "They weren't checked against measurements. They leave out anharmonicity, expansion, the glass transition and the configurational entropy.", "heat_capacity_j_per_g_k": {"100 K": 0.199, "150 K": 0.234, "200 K": 0.253, "250 K": 0.265, "300 K": 0.272, "400 K": 0.28, "500 K": 0.284, "600 K": 0.287}, "vibrational_entropy_at_300_k_j_per_k_and_mole_of_atoms": 40.4, "zero_point_energy_mev_per_atom": 29.7}, "vibrations": {"method": "Our sums over the same harmonic r²SCAN+rVV10 modes and Allen–Feldman diffusivities of our DFT code, with the cells pooled. A participation ratio is 1 where all atoms share a mode's energy equally.", "known_error": "They weren't checked against measurements. In four cells of various glasses, VASP's wavenumbers agreed within about 5 cm⁻¹ (root mean square). So small a cell describes the lowest band poorly, and overstates a localised mode's participation ratio.", "columns": ["per cent of the modes", "their mean diffusivity in mm²/s", "per cent of the conductivity at 300 K", "their mean participation ratio at Γ", "per cent of the infrared intensity at Γ, by the Born charges of cells 2 and 4"], "by_wavenumber_per_cm": {"0 to 50": [16.2, 0.305, 47.1, 0.37, 1.9], "50 to 100": [26.5, 0.153, 38.5, 0.39, 6.7], "100 to 150": [15.1, 0.054, 7.5, 0.23, 10.0], "150 to 200": [14.6, 0.032, 4.2, 0.16, 12.5], "200 to 250": [11.6, 0.02, 2.1, 0.11, 8.8], "250 to 300": [3.2, 0.005, 0.1, 0.06, 1.9], "300 to 350": [2.9, 0.004, 0.1, 0.04, 10.2], "350 to 400": [2.4, 0.007, 0.1, 0.05, 6.4], "400 to 450": [1.9, 0.006, 0.1, 0.06, 11.2], "450 to 500": [1.9, 0.009, 0.1, 0.05, 15.4], "500 to 550": [1.8, 0.007, 0.1, 0.06, 9.5], "550 to 600": [1.7, 0.004, 0.0, 0.05, 5.5], "600 to 650": [0.2, 0.0, 0.0, 0.04, 0.0]}}, "run_times": ["r²SCAN+rVV10 relaxation, perturbation theory and Allen–Feldman sums in our DFT code, 4 runs (100 atoms): 712 to 883 s each on 16 vCPUs (AMD EPYC).", "r²SCAN+rVV10 relaxation, perturbation theory with a field and Allen–Feldman sums in our DFT code, 2 runs (100 atoms): 834 to 1,041 s each on 16 vCPUs (AMD EPYC)."]}